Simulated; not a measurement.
{"formula": "Co3InC", "space_group": "Pm-3m", "property": "band gap", "method": {"name": "HSE06, without phonons or spin–orbit coupling", "program": "dft", "known_error": "In our tests HSE06 closed several narrow gaps, of up to 0.3 eV, and an optical one of 0.75 eV. A zero can also be false where the real crystal has a lower symmetry."}, "notes": ["The remaining notes are on the crystal's structure and ground state.", "r²SCAN puts the magnetic metals Cr, Fe and Co too low in energy beside many of their compounds, so one that has been made can seem unstable, most of all where that element is among its competing phases.", "r²SCAN can give a metal moments that are too large, or that the real one lacks, and can choose the wrong order."], "structure": {"cell": {"a": 3.826}, "sites": [["Co", "3c", 0, 0.5, 0.5], ["In", "1a", 0, 0, 0], ["C", "1b", 0.5, 0.5, 0.5]], "relaxed_in": "r²SCAN", "starting_structure": "a calculated one, made by putting other elements into a structure from the Materials Project or the Crystallography Open Database and relaxing it with the learned potential PET-OMat"}, "values": {"band_gap_eV": 0.0}, "ground_state": {"method": "r²SCAN", "program": "dft", "energy_above_hull_meV_per_atom": 98, "band_gap_eV": 0.0, "magnetic_order": "ferromagnetic"}, "notes_on_the_results": {"notes": ["Neither spin has a gap at the Fermi level in HSE06."]}, "run_times": {"this_property": ["HSE06 single point with band energies, with its SCF unconverged, 2 runs (5 atoms, 256 k-points, bands at 5 k-points, spin-polarised): 17 to 34 s each on 16 vCPUs (AMD EPYC).", "HSE06 single point (5 atoms, 256 k-points, spin-polarised): 23 s on 16 vCPUs (AMD EPYC).", "HSE06 single point with band energies (5 atoms, 256 k-points, bands at 5 k-points, spin-polarised): 83 s on 16 vCPUs (AMD EPYC).", "Together these used 42 vCPU-minutes."]}}